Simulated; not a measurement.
{"formula": "LaMg3As3", "space_group": "Pnma", "property": "electric field gradients and quadrupole couplings", "method": {"name": "r²SCAN", "program": "dft", "known_error": "In our tests on 74 crystals, 83 quadrupole couplings of various elements lay typically 10% from the measured ones, and within 25% four times in five, though small ones can be far off."}, "notes": ["The gradients are for atoms at rest. Vzz is the tensor's principal value of largest size. A coupling is the size of eQVzz/h, for the isotope's tabulated quadrupole moment Q (Stone, IAEA, INDC(NDS)-0833, 2021). A site's number counts its element's sites in the structure's order."], "caution": "Some of these results are doubtful; see the notes after them.", "values": {"sites": {"La": {"Vzz_1e21_V_per_m2": 5.1, "asymmetry": 0.72, "isotope": "139La", "quadrupole_coupling_size_MHz": 25.4, "highest_NQR_line_MHz": 5.14}, "Mg1": {"Vzz_1e21_V_per_m2": 0.51, "asymmetry": 0.92, "isotope": "25Mg", "quadrupole_coupling_size_MHz": 2.45, "highest_NQR_line_MHz": 0.656}, "Mg2": {"Vzz_1e21_V_per_m2": 1.04, "asymmetry": 0.57, "isotope": "25Mg", "quadrupole_coupling_size_MHz": 5.01, "highest_NQR_line_MHz": 1.42}, "Mg3": {"Vzz_1e21_V_per_m2": 0.25, "asymmetry": 0.3, "isotope": "25Mg", "quadrupole_coupling_size_MHz": 1.2, "highest_NQR_line_MHz": 0.354}, "As1": {"Vzz_1e21_V_per_m2": -2.26, "asymmetry": 0.68, "Vzz_axis": "along b", "isotope": "75As", "quadrupole_coupling_size_MHz": 17.0, "highest_NQR_line_MHz": 9.13}, "As2": {"Vzz_1e21_V_per_m2": 2.28, "asymmetry": 0.74, "Vzz_axis": "at 55° to its shortest bond (to Mg)", "isotope": "75As", "quadrupole_coupling_size_MHz": 17.1, "highest_NQR_line_MHz": 9.3}, "As3": {"Vzz_1e21_V_per_m2": -2.6, "asymmetry": 0.43, "Vzz_axis": "at 40° to its shortest bond (to Mg)", "isotope": "75As", "quadrupole_coupling_size_MHz": 19.6, "highest_NQR_line_MHz": 10.1}}}, "structure": {"cell": {"a": 12.878, "b": 4.254, "c": 12.316}, "sites": [["La", "4c", 0.1514, 0.25, 0.067], ["Mg", "4c", 0.0668, 0.25, 0.7654], ["Mg", "4c", 0.218, 0.25, 0.3512], ["Mg", "4c", 0.4309, 0.25, 0.9539], ["As", "4c", 0.1414, 0.25, 0.5567], ["As", "4c", 0.3582, 0.25, 0.7548], ["As", "4c", 0.4137, 0.25, 0.3952]], "relaxed_in": "r²SCAN", "starting_structure": "a guess, made by putting other elements into another crystal's structure, and relaxing or resizing it with learned potentials"}, "ground_state": {"method": "r²SCAN", "program": "dft", "energy_above_hull_meV_per_atom": 41, "magnetic_order": "none"}, "notes_on_the_results": {"notes": ["By Löwdin's projections, As1's p orbital along the axis of Vzz holds 1.60 electrons, and the two across it 1.59 each on average; As2's p orbital along the axis of Vzz holds 1.58 electrons, and the two across it 1.56 each on average; As3's p orbital along the axis of Vzz holds 1.50 electrons, and the two across it 1.52 each on average. These counts move charge from anions to cations, so they compare only between sites with like neighbours, and to about 0.03 electron. In our tests an imbalance of under 0.2 electron followed the gradient poorly.", "Where the asymmetry is near 1, Vzz's sign and axis say little.", "The remaining notes are on the crystal's structure and ground state.", "Another structure of this formula, one from Alexandria in space group R-3, lies 14 meV per atom below the crystal.", "At its size, the gap in r²SCAN is typically 20 to 40% too narrow, by our tests, and can be under half the real one."]}, "run_times": {"this_property": ["r²SCAN single point with electric field gradients (28 atoms, 81 k-points): 10 s on 16 vCPUs (AMD EPYC).", "r²SCAN single point (28 atoms, 81 k-points): 32 s on 16 vCPUs (Intel Xeon).", "Together these used 11 vCPU-minutes."]}}